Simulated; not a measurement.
{"formula": "TlCuGa2Br8", "space_group": "P-3", "property": "band gap", "method": {"name": "HSE06, without phonons or spin–orbit coupling, but for the values that name the coupling", "program": "dft", "known_error": "In our tests on 80 compounds of Cu or Ag, HSE06 missed the measured gap by 0.35 eV on average, and was usually too narrow."}, "notes": ["The change that spin–orbit coupling makes to the gap is from HSE06 made self-consistent with it.", "In our tests on five halides of Tl or Pb, HSE06's gap with the coupling was 0.4 to 1.0 eV narrower than the measured one.", "The remaining notes are on the crystal's structure and ground state.", "r²SCAN binds monovalent Cu in halides too weakly against divalent Cu and the metal, by 0.3 to 0.5 eV for each Cu atom in our tests against measurement. So it makes the real CuCl, CuBr and CuI unstable, and halides with less Cu too stable."], "values": {"band_gap_eV": 3.16, "gap_type": "indirect", "valence_top_at": "M", "conduction_bottom_at": "Γ", "least_direct_gap_eV": 3.19, "least_direct_gap_at": "Γ", "band_gap_with_spin_orbit_eV": 3.15, "gap_type_with_spin_orbit": "direct, or nearly so", "least_direct_gap_with_spin_orbit_eV": 3.15}, "structure": {"cell": {"a": 6.55, "c": 9.254}, "sites": [["Tl", "1a", 0, 0, 0], ["Cu", "1b", 0, 0, 0.5], ["Ga", "2d", "1/3", "2/3", 0.2528], ["Br", "2d", "1/3", "2/3", 0.0006], ["Br", "6g", -0.0042, 0.3204, 0.3295]], "relaxed_in": "r²SCAN+rVV10", "starting_structure": "a calculated one from the Alexandria database"}, "ground_state": {"method": "r²SCAN+rVV10", "program": "dft", "energy_above_hull_meV_per_atom": 29, "band_gap_eV": 1.83, "band_gap_with_spin_orbit_eV": 1.82, "magnetic_order": "none"}, "run_times": {"this_property": ["HSE06 single point, 2 runs (12 atoms): 9 s (12 k-points) and 16 s (24 k-points) on 16 vCPUs (Intel Xeon).", "HSE06+SOC single point (12 atoms, 12 k-points): 46 s on 16 vCPUs (Intel Xeon).", "Together these used 19 vCPU-minutes."]}}